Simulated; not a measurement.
{"series": "Ions by the loss of O from the acyl radicals XCO, in the gas", "what_changes": "the group X", "about": "These values are gathered from the members' own records, and the series may have further members that aren't given here. A pair of members is compared in the methods that have both. The methods disagree on it if two put it in opposite orders, each by more than any stated margin, and it's otherwise too close to tell if one is within that margin. Signs are counted likewise. A percentage is null where the mean size is within the margin. Agreement between methods doesn't show that they're right.", "quantities": [{"quantity": "the threshold at 0 K of dissociative attachment, with the electron on what is lost, in eV", "methods_and_checks": ["A threshold is the least energy that an electron has to bring for the parts at rest, with no barrier or resonance calculated, and a negative one means that the step gives out energy. Single points in PySCF, in a triple-zeta basis with diffuse functions (quadruple zeta for CCSD(T)), on ωB97X-D3(BJ) structures, with a shared spin–orbit shift and, unless the value is vertical, zero-point energy. A member may never have been made. Each ion has the lowest form that any start reached. Other isomers weren't searched for, and may lie lower. Thresholds of attachment aren't checked against measurements."], "members": [{"member": "e⁻ + HCO → CH + O⁻", "ωB97M-V": 6.82, "PBE0-D3(BJ)": 7.01, "r²SCAN-D4": 7.03, "B2GP-PLYP-D3(BJ)": 6.87, "CCSD(T)": 6.77}, {"member": "e⁻ + FCO → CF + O⁻", "ωB97M-V": 5.39, "PBE0-D3(BJ)": 5.61, "r²SCAN-D4": 5.63, "B2GP-PLYP-D3(BJ)": 5.48, "CCSD(T)": 5.41}, {"member": "e⁻ + ClCO → CCl + O⁻", "ωB97M-V": 5.77, "PBE0-D3(BJ)": 5.92, "r²SCAN-D4": 5.91, "B2GP-PLYP-D3(BJ)": 5.85, "CCSD(T)": 5.75}, {"member": "e⁻ + HOCO → C(OH) + O⁻", "ωB97M-V": 5.09, "PBE0-D3(BJ)": 5.31, "r²SCAN-D4": 5.29, "B2GP-PLYP-D3(BJ)": 5.19, "CCSD(T)": 5.12}, {"member": "e⁻ + CH3CO → CMe + O⁻", "ωB97M-V": 6.32, "PBE0-D3(BJ)": 6.49, "r²SCAN-D4": 6.45, "B2GP-PLYP-D3(BJ)": 6.43, "CCSD(T)": 6.35}, {"member": "e⁻ + CF3CO → CF3C + O⁻", "ωB97M-V": 6.59, "PBE0-D3(BJ)": 6.75, "r²SCAN-D4": 6.71, "B2GP-PLYP-D3(BJ)": 6.67, "CCSD(T)": 6.57}], "agreement": {"margin": 0.05, "all methods": {"on_each_member's_sign": {"agree": 6, "disagree": 0}, "on_each_pair's_order": {"agree": 15, "disagree": 0}}, "PBE0-D3(BJ) against ωB97M-V": {"on_each_member's_sign": {"agree": 6, "disagree": 0}, "on_each_pair's_order": {"agree": 15, "disagree": 0}, "mean_difference": 0.185, "mean_absolute_difference_as_percent_of_the_mean_size": 3.1, "mean_absolute_difference_in_changes_between_members_as_percent_of_their_mean_size": 4.3}, "r²SCAN-D4 against ωB97M-V": {"on_each_member's_sign": {"agree": 6, "disagree": 0}, "on_each_pair's_order": {"agree": 15, "disagree": 0}, "mean_difference": 0.173, "mean_absolute_difference_as_percent_of_the_mean_size": 2.9, "mean_absolute_difference_in_changes_between_members_as_percent_of_their_mean_size": 7.0}, "B2GP-PLYP-D3(BJ) against ωB97M-V": {"on_each_member's_sign": {"agree": 6, "disagree": 0}, "on_each_pair's_order": {"agree": 15, "disagree": 0}, "mean_difference": 0.085, "mean_absolute_difference_as_percent_of_the_mean_size": 1.4, "mean_absolute_difference_in_changes_between_members_as_percent_of_their_mean_size": 2.9}, "CCSD(T) against ωB97M-V": {"on_each_member's_sign": {"agree": 6, "disagree": 0}, "on_each_pair's_order": {"agree": 15, "disagree": 0}, "mean_difference": -0.00167, "mean_absolute_difference_as_percent_of_the_mean_size": 0.5, "mean_absolute_difference_in_changes_between_members_as_percent_of_their_mean_size": 4.6}}}, {"quantity": "the threshold at 0 K of dissociative ionisation, in eV", "methods_and_checks": ["A threshold is the least energy that an electron has to bring for the parts at rest, with no barrier or resonance calculated, and a negative one means that the step gives out energy. Single points in PySCF, in a triple-zeta basis with diffuse functions (quadruple zeta for CCSD(T)), on ωB97X-D3(BJ) structures, with a shared spin–orbit shift and, unless the value is vertical, zero-point energy. A member may never have been made. Each ion has the lowest form that any start reached. Other isomers weren't searched for, and may lie lower. The check that follows covers only the members that are marked as within it. On 16 measured thresholds of dissociative ionisation (of halomethanes, three hydrides and three carbonyls), ωB97M-V is off by a mean of 0.25 eV (2.1%), which passes the limit of 3% that was set beforehand, as do its trends."], "members": [{"member": "e⁻ + HCO → CH⁺ + O + 2 e⁻", "ωB97M-V": 18.95, "PBE0-D3(BJ)": 19.36, "r²SCAN-D4": 19.47, "B2GP-PLYP-D3(BJ)": 19.03, "CCSD(T)": 18.76}, {"member": "e⁻ + FCO → CF⁺ + O + 2 e⁻", "ωB97M-V": 15.96, "PBE0-D3(BJ)": 16.37, "r²SCAN-D4": 16.56, "B2GP-PLYP-D3(BJ)": 16.09, "CCSD(T)": 15.86}, {"member": "e⁻ + ClCO → CCl⁺ + O + 2 e⁻", "ωB97M-V": 16.03, "PBE0-D3(BJ)": 16.36, "r²SCAN-D4": 16.5, "B2GP-PLYP-D3(BJ)": 16.11, "CCSD(T)": 15.93}, {"member": "e⁻ + HOCO → C(OH)⁺ + O + 2 e⁻", "ωB97M-V": 14.46, "PBE0-D3(BJ)": 14.86, "r²SCAN-D4": 15.02, "B2GP-PLYP-D3(BJ)": 14.58, "CCSD(T)": 14.45}, {"member": "e⁻ + CH3CO → CMe⁺ + O + 2 e⁻", "ωB97M-V": 16.13, "PBE0-D3(BJ)": 16.44, "r²SCAN-D4": 16.57, "B2GP-PLYP-D3(BJ)": 16.31, "CCSD(T)": 16.19}, {"member": "e⁻ + CF3CO → CF3C⁺ (rearranged) + O + 2 e⁻", "note": "CF3C⁺ has 1 stretched or broken C–F bond (2.39 Å) and 1 new C–F contact at a bonding distance (1.23 Å). So this value isn't comparable with an intact ion's.", "ωB97M-V": 16.42, "PBE0-D3(BJ)": 16.46, "r²SCAN-D4": 16.51, "B2GP-PLYP-D3(BJ)": 16.53, "CCSD(T)": 16.51}], "agreement": {"margin": 0.05, "all methods": {"on_each_member's_sign": {"agree": 6, "disagree": 0}, "on_each_pair's_order": {"agree": 10, "disagree": 2, "too_close_to_tell": 3}}, "PBE0-D3(BJ) against ωB97M-V": {"on_each_member's_sign": {"agree": 6, "disagree": 0}, "on_each_pair's_order": {"agree": 13, "disagree": 0, "too_close_to_tell": 2}, "mean_difference": 0.317, "mean_absolute_difference_as_percent_of_the_mean_size": 1.9, "mean_absolute_difference_in_changes_between_members_as_percent_of_their_mean_size": 9.3}, "r²SCAN-D4 against ωB97M-V": {"on_each_member's_sign": {"agree": 6, "disagree": 0}, "on_each_pair's_order": {"agree": 10, "disagree": 2, "too_close_to_tell": 3}, "mean_difference": 0.447, "mean_absolute_difference_as_percent_of_the_mean_size": 2.7, "mean_absolute_difference_in_changes_between_members_as_percent_of_their_mean_size": 12.4}, "B2GP-PLYP-D3(BJ) against ωB97M-V": {"on_each_member's_sign": {"agree": 6, "disagree": 0}, "on_each_pair's_order": {"agree": 14, "disagree": 0, "too_close_to_tell": 1}, "mean_difference": 0.117, "mean_absolute_difference_as_percent_of_the_mean_size": 0.7, "mean_absolute_difference_in_changes_between_members_as_percent_of_their_mean_size": 2.8}, "CCSD(T) against ωB97M-V": {"on_each_member's_sign": {"agree": 6, "disagree": 0}, "on_each_pair's_order": {"agree": 15, "disagree": 0}, "mean_difference": -0.0417, "mean_absolute_difference_as_percent_of_the_mean_size": 0.6, "mean_absolute_difference_in_changes_between_members_as_percent_of_their_mean_size": 8.2}}}, {"quantity": "the threshold at 0 K of dissociative attachment, with the electron on what remains, in eV", "methods_and_checks": ["A threshold is the least energy that an electron has to bring for the parts at rest, with no barrier or resonance calculated, and a negative one means that the step gives out energy. Single points in PySCF, in a triple-zeta basis with diffuse functions (quadruple zeta for CCSD(T)), on ωB97X-D3(BJ) structures, with a shared spin–orbit shift and, unless the value is vertical, zero-point energy. A member may never have been made. Each ion has the lowest form that any start reached. Other isomers weren't searched for, and may lie lower. Thresholds of attachment aren't checked against measurements."], "members": [{"member": "e⁻ + HCO → CH⁻ + O", "ωB97M-V": 7.05, "PBE0-D3(BJ)": 6.99, "r²SCAN-D4": 6.99, "B2GP-PLYP-D3(BJ)": 7.06, "CCSD(T)": 6.97}, {"member": "e⁻ + FCO → CF⁻ + O", "ωB97M-V": 6.4, "PBE0-D3(BJ)": 6.4, "r²SCAN-D4": 6.42, "B2GP-PLYP-D3(BJ)": 6.41, "CCSD(T)": 6.38}, {"member": "e⁻ + ClCO → CCl⁻ + O", "ωB97M-V": 6.08, "PBE0-D3(BJ)": 6.02, "r²SCAN-D4": 6.04, "B2GP-PLYP-D3(BJ)": 6.04, "CCSD(T)": 5.98}, {"member": "e⁻ + CH3CO → CMe⁻ + O", "ωB97M-V": 7.33, "PBE0-D3(BJ)": 7.27, "r²SCAN-D4": 7.26, "B2GP-PLYP-D3(BJ)": 7.33, "CCSD(T)": 7.24}, {"member": "e⁻ + CF3CO → CF3C⁻ + O", "ωB97M-V": 5.5, "PBE0-D3(BJ)": 5.49, "r²SCAN-D4": 5.47, "B2GP-PLYP-D3(BJ)": 5.51, "CCSD(T)": 5.48}], "agreement": {"margin": 0.05, "all methods": {"on_each_member's_sign": {"agree": 5, "disagree": 0}, "on_each_pair's_order": {"agree": 10, "disagree": 0}}, "PBE0-D3(BJ) against ωB97M-V": {"on_each_member's_sign": {"agree": 5, "disagree": 0}, "on_each_pair's_order": {"agree": 10, "disagree": 0}, "mean_difference": -0.038, "mean_absolute_difference_as_percent_of_the_mean_size": 0.6, "mean_absolute_difference_in_changes_between_members_as_percent_of_their_mean_size": 3.7}, "r²SCAN-D4 against ωB97M-V": {"on_each_member's_sign": {"agree": 5, "disagree": 0}, "on_each_pair's_order": {"agree": 10, "disagree": 0}, "mean_difference": -0.036, "mean_absolute_difference_as_percent_of_the_mean_size": 0.7, "mean_absolute_difference_in_changes_between_members_as_percent_of_their_mean_size": 4.5}, "B2GP-PLYP-D3(BJ) against ωB97M-V": {"on_each_member's_sign": {"agree": 5, "disagree": 0}, "on_each_pair's_order": {"agree": 10, "disagree": 0}, "mean_difference": -0.002, "mean_absolute_difference_as_percent_of_the_mean_size": 0.2, "mean_absolute_difference_in_changes_between_members_as_percent_of_their_mean_size": 2.4}, "CCSD(T) against ωB97M-V": {"on_each_member's_sign": {"agree": 5, "disagree": 0}, "on_each_pair's_order": {"agree": 10, "disagree": 0}, "mean_difference": -0.062, "mean_absolute_difference_as_percent_of_the_mean_size": 1.0, "mean_absolute_difference_in_changes_between_members_as_percent_of_their_mean_size": 5.0}}}]}